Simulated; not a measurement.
{"material": "amorphous Hf₀.₆Si₀.₄O₂ on GaP", "family": "amorphous insulators on silicon, germanium and other cubic channels", "design": {"channel": "GaP", "host": "Hf", "guest": "Si", "share": 0.4, "nitrogen": 0}, "what": "one periodic stack of amorphous Hf₀.₆Si₀.₄O₂ and GaP(001), with two interfaces", "formula": "Ga48Hf24O92P40Si16", "method": "A stack is periodic, with two abrupt interfaces on GaP(001), and has no native oxide, interlayer, hydrogen or fixed charge. Both of the channel's faces end in Ga. The insulator has just enough extra anions to take the electrons of the faces' cut bonds. The insulator was melted and quenched between the faces by the learned potential PET-MAD, with every mass set to 25 u, under restraints that keep the channel whole, its back bonds free of anions, the anions apart and the film unpolarised. Then r²SCAN relaxed it for up to about eight steps at one k-point, with the channel's inner planes held, and lined up the two sides by the potentials at their atoms. The insulator's edges are medians over 6 cells of the glass alone, which PET-MAD quenched and r²SCAN relaxed. They are from PBE0 with 1/ε∞ of exact exchange, in one snapshot of PET-MAD's zero-point and 300 K vibrations. The channel's edges are HSE06's at r²SCAN's lattice, with the valence edge raised as spin–orbit coupling raises r²SCAN's. The code is our DFT code, but for the channel's lattice and spin–orbit shift and the glass's ε∞, which are VASP's.", "check_against_measurements": {"summary": "This method failed its check, against internal photoemission from one group on 12 channels and photoemission from seven groups on silicon. Between channels, a change in the insulator's conduction edge over the channel's valence edge was 0.68 eV off (root mean square), where 0.5 was allowed and predicting no change gives 0.70. A change of insulator was 0.69 eV off for electrons, against 0.64, and 0.87 for holes, against 0.92. Without silica, both were about twice as far off as predicting no change. Against internal photoemission, the conduction edges of insulators other than silica lay 0.5 eV too low on silicon, on average, and 0.5 eV too high on germanium. Barriers for holes were 0.7 eV too high on average, and Al₂O₃'s and HfO₂'s on silicon 0.9 to 2.3 eV too high. Nine of the alloy channels weren't compared, SiGe among them. The channel's gap, which the barrier for electrons subtracts, is unchecked, as are the density, the permittivity and the bonds.", "properties": {}}, "caveats": ["The potential feels no long-range field, and it sets where the ions near the interface end up, and so the interface's dipole. Melting eight pairs again in r²SCAN moved their mean barriers by up to 0.7 eV, and the standard errors leave that out.", "A stack has a gap if r²SCAN gives it over 0.3 eV at its one k-point. The others are averaged in, and the mean is unsound if they are the majority.", "By our own rule, a cell is partly crystallised if its cations' strongest Bragg peak is over half a perfect crystal's. Glassy ones have 0.15 to 0.4 of it, and some lie between.", "The hybrid's gaps of these glasses can miss those of real films by about 2 eV either way. Silica's is 9.9 eV against a measured 8.9 (Afanas'ev and Stesmans, 2000)."], "this_stack": {"electron_barrier_ev": 2.201, "hole_barrier_ev": 2.939, "r2scan_gap_at_one_k_point_ev": 2.16}, "mean_of_all_stacks": {"electron_barrier_ev": 2.236, "hole_barrier_ev": 2.903, "percent_with_a_gap": 100.0}, "partly_crystallised": false, "strongest_bragg_peak_of_the_cations": 0.202, "mean_atom_of_the_channel_faces": {"bonds_to_insulator_anions": 1.938, "bonds_to_insulator_cations": 0.062, "bonds_along_the_face": 0.0, "share_with_under_four_bonds": 0.062}, "largest_force_left_ev_angstrom": 0.091, "quench_ps": 13.8, "structure_from_learned_potential": {"lattice_angstrom": [[10.9, 0.0, 0.0], [0.0, 10.9, 0.0], [0.0, 0.0, 31.264]], "sites_fractional": [["Ga", 0.9885, 0.0055, 0.4338], ["Ga", 0.2062, 0.2031, 0.4263], ["Ga", 0.9989, 0.4891, 0.4267], ["Ga", 0.2204, 0.7239, 0.4349], ["Ga", 0.5058, 0.9578, 0.4445], ["Ga", 0.809, 0.2604, 0.4417], ["Ga", 0.5488, 0.5476, 0.4358], ["Ga", 0.7759, 0.7724, 0.4321], ["P", 0.1337, 0.3681, 0.3873], ["P", 0.3819, 0.1088, 0.4004], ["P", 0.1221, 0.8758, 0.3945], ["P", 0.3814, 0.6304, 0.3923], ["P", 0.6405, 0.3745, 0.4021], ["P", 0.8763, 0.129, 0.3877], ["P", 0.6293, 0.8748, 0.3902], ["P", 0.8778, 0.6268, 0.3896], ["Ga", 0.0014, 0.2508, 0.3454], ["Ga", 0.2529, 0.9976, 0.3504], ["Ga", 0.0027, 0.7519, 0.3478], ["Ga", 0.2601, 0.5038, 0.3483], ["Ga", 0.5025, 0.2505, 0.3543], ["Ga", 0.7482, 0.0016, 0.3475], ["Ga", 0.5006, 0.7526, 0.3479], ["Ga", 0.7481, 0.4983, 0.3497], ["P", 0.125, 0.125, 0.3051], ["P", 0.375, 0.375, 0.3051], ["P", 0.125, 0.625, 0.3051], ["P", 0.375, 0.875, 0.3051], ["P", 0.625, 0.125, 0.3051], ["P", 0.875, 0.375, 0.3051], ["P", 0.625, 0.625, 0.3051], ["P", 0.875, 0.875, 0.3051], ["Ga", 0.0, 0.0, 0.2615], ["Ga", 0.25, 0.25, 0.2615], ["Ga", 0.0, 0.5, 0.2615], ["Ga", 0.25, 0.75, 0.2615], ["Ga", 0.5, 0.0, 0.2615], ["Ga", 0.75, 0.25, 0.2615], ["Ga", 0.5, 0.5, 0.2615], ["Ga", 0.75, 0.75, 0.2615], ["P", 0.125, 0.375, 0.2179], ["P", 0.375, 0.125, 0.2179], ["P", 0.125, 0.875, 0.2179], ["P", 0.375, 0.625, 0.2179], ["P", 0.625, 0.375, 0.2179], ["P", 0.875, 0.125, 0.2179], ["P", 0.625, 0.875, 0.2179], ["P", 0.875, 0.625, 0.2179], ["Ga", 0.0, 0.25, 0.1743], ["Ga", 0.25, 0.0, 0.1743], ["Ga", 0.0, 0.75, 0.1743], ["Ga", 0.25, 0.5, 0.1743], ["Ga", 0.5, 0.25, 0.1743], ["Ga", 0.75, 0.0, 0.1743], ["Ga", 0.5, 0.75, 0.1743], ["Ga", 0.75, 0.5, 0.1743], ["P", 0.125, 0.125, 0.1307], ["P", 0.375, 0.375, 0.1307], ["P", 0.125, 0.625, 0.1307], ["P", 0.375, 0.875, 0.1307], ["P", 0.625, 0.125, 0.1307], ["P", 0.875, 0.375, 0.1307], ["P", 0.625, 0.625, 0.1307], ["P", 0.875, 0.875, 0.1307], ["Ga", 0.9973, 0.9981, 0.0872], ["Ga", 0.2505, 0.2482, 0.0889], ["Ga", 0.0022, 0.4973, 0.0879], ["Ga", 0.2519, 0.7472, 0.0841], ["Ga", 0.5062, 0.9931, 0.0871], ["Ga", 0.7546, 0.2512, 0.0862], ["Ga", 0.4963, 0.5036, 0.0858], ["Ga", 0.7472, 0.7573, 0.0864], ["P", 0.1242, 0.3667, 0.0443], ["P", 0.3753, 0.118, 0.0486], ["P", 0.1202, 0.875, 0.0434], ["P", 0.3736, 0.6192, 0.0348], ["P", 0.6293, 0.3814, 0.0448], ["P", 0.8844, 0.1276, 0.0405], ["P", 0.629, 0.8812, 0.0373], ["P", 0.8766, 0.6272, 0.0486], ["Ga", 0.0361, 0.2217, 0.9954], ["Ga", 0.2458, 0.0066, 0.0029], ["Ga", 0.9952, 0.743, 0.0025], ["Ga", 0.2632, 0.4543, 0.9963], ["Ga", 0.5003, 0.2481, 0.0101], ["Ga", 0.7379, 0.0399, 0.9956], ["Ga", 0.5218, 0.7339, 0.9939], ["Ga", 0.7507, 0.5152, 0.0034], ["Si", 0.532, 0.7181, 0.6019], ["Si", 0.1425, 0.0913, 0.6033], ["Hf", 0.4346, 0.7737, 0.8195], ["O", 0.298, 0.0794, 0.6032], ["O", 0.4308, 0.6203, 0.6206], ["O", 0.4714, 0.8551, 0.6036], ["O", 0.3122, 0.7664, 0.8697], ["O", 0.9416, 0.4916, 0.7974], ["O", 0.5444, 0.6887, 0.55], ["O", 0.1736, 0.4048, 0.9469], ["O", 0.0082, 0.0996, 0.8606], ["O", 0.851, 0.1642, 0.4915], ["O", 0.1319, 0.1996, 0.6405], ["Hf", 0.3988, 0.6917, 0.5101], ["Hf", 0.7444, 0.6537, 0.5247], ["Hf", 0.1467, 0.6889, 0.8442], ["Si", 0.6666, 0.9215, 0.8557], ["O", 0.8338, 0.0334, 0.6582], ["O", 0.931, 0.3679, 0.4614], ["O", 0.7235, 0.8156, 0.8845], ["Si", 0.5855, 0.1302, 0.7149], ["O", 0.6007, 0.1432, 0.9785], ["Si", 0.85, 0.5294, 0.7599], ["O", 0.4008, 0.085, 0.9317], ["Si", 0.6012, 0.3647, 0.8833], ["O", 0.5613, 0.0463, 0.6717], ["O", 0.4857, 0.6739, 0.7663], ["O", 0.5439, 0.1885, 0.6046], ["Hf", 0.3013, 0.5204, 0.6448], ["O", 0.3949, 0.8197, 0.6878], ["O", 0.3654, 0.8964, 0.7753], ["O", 0.0894, 0.1431, 0.5586], ["O", 0.6043, 0.3935, 0.8332], ["O", 0.0898, 0.9465, 0.8016], ["Hf", 0.0918, 0.6118, 0.5161], ["Si", 0.6713, 0.3919, 0.712], ["Si", 0.233, 0.2736, 0.8192], ["O", 0.2139, 0.7454, 0.4954], ["O", 0.666, 0.7073, 0.6219], ["O", 0.9362, 0.3681, 0.5583], ["O", 0.068, 0.0683, 0.7113], ["Hf", 0.3218, 0.7116, 0.7333], ["O", 0.6092, 0.4844, 0.9117], ["O", 0.5264, 0.9549, 0.8792], ["O", 0.0895, 0.5217, 0.8635], ["O", 0.1724, 0.8269, 0.7262], ["Si", 0.9706, 0.8549, 0.7874], ["O", 0.2482, 0.2703, 0.8704], ["O", 0.319, 0.5368, 0.71], ["O", 0.8672, 0.4369, 0.9728], ["O", 0.9406, 0.7546, 0.6486], ["Hf", 0.3824, 0.2505, 0.6028], ["Si", 0.2624, 0.4187, 0.5467], ["O", 0.4472, 0.5458, 0.4809], ["O", 0.8632, 0.909, 0.4592], ["O", 0.0908, 0.1339, 0.4615], ["O", 0.1163, 0.5898, 0.4496], ["O", 0.238, 0.4013, 0.5983], ["O", 0.8429, 0.8899, 0.81], ["O", 0.6716, 0.0507, 0.7457], ["O", 0.7442, 0.6155, 0.7825], ["O", 0.7774, 0.0596, 0.9383], ["Si", 0.0115, 0.4214, 0.8343], ["O", 0.93, 0.358, 0.872], ["O", 0.7867, 0.3152, 0.6186], ["O", 0.2159, 0.1246, 0.8063], ["O", 0.9219, 0.8805, 0.7379], ["O", 0.279, 0.5665, 0.5419], ["O", 0.6598, 0.637, 0.9764], ["Si", 0.9513, 0.7226, 0.9222], ["Si", 0.0175, 0.6435, 0.6234], ["O", 0.2755, 0.6769, 0.7968], ["O", 0.5474, 0.4263, 0.7407], ["O", 0.719, 0.0606, 0.861], ["Hf", 0.5881, 0.5395, 0.7958], ["O", 0.5017, 0.767, 0.9356], ["O", 0.141, 0.6064, 0.6483], ["O", 0.7041, 0.7799, 0.7081], ["O", 0.8963, 0.5941, 0.7176], ["O", 0.6065, 0.0315, 0.4826], ["O", 0.7434, 0.5091, 0.5639], ["O", 0.1418, 0.4012, 0.5155], ["O", 0.7579, 0.8289, 0.5334], ["O", 0.55, 0.6473, 0.8485], ["O", 0.2039, 0.2752, 0.7177], ["O", 0.6624, 0.2492, 0.6941], ["O", 0.6077, 0.8718, 0.8098], ["Hf", 0.9692, 0.9347, 0.6742], ["O", 0.0361, 0.7781, 0.8849], ["Hf", 0.7754, 0.6542, 0.6707], ["O", 0.3854, 0.3382, 0.9772], ["O", 0.9098, 0.82, 0.9589], ["Hf", 0.4119, 0.9586, 0.6506], ["Hf", 0.3621, 0.9021, 0.9128], ["O", 0.387, 0.3501, 0.659], ["Hf", 0.7567, 0.0006, 0.5133], ["O", 0.1789, 0.142, 0.9721], ["Hf", 0.8713, 0.1689, 0.8956], ["Hf", 0.7173, 0.1498, 0.6243], ["Hf", 0.2252, 0.9797, 0.75], ["Hf", 0.5887, 0.1162, 0.9133], ["O", 0.709, 0.2666, 0.8977], ["O", 0.4618, 0.1864, 0.7339], ["O", 0.7796, 0.3995, 0.7476], ["O", 0.0514, 0.6707, 0.5745], ["Si", 0.1318, 0.0413, 0.8424], ["O", 0.6842, 0.4951, 0.6764], ["O", 0.2971, 0.8809, 0.9695], ["O", 0.2248, 0.9892, 0.8768], ["O", 0.3694, 0.3175, 0.5422], ["O", 0.4294, 0.8271, 0.469], ["O", 0.2845, 0.0599, 0.6912], ["Si", 0.1669, 0.1612, 0.689], ["Hf", 0.2987, 0.2411, 0.9296], ["Hf", 0.7266, 0.8838, 0.7578], ["O", 0.0429, 0.6318, 0.9537], ["O", 0.6739, 0.6548, 0.4628], ["Hf", 0.0044, 0.2572, 0.5163], ["O", 0.0851, 0.9695, 0.6242], ["O", 0.9069, 0.5352, 0.6239], ["Si", 0.8396, 0.4294, 0.5915], ["O", 0.9137, 0.6265, 0.5025], ["O", 0.759, 0.0779, 0.5699], ["O", 0.8507, 0.6176, 0.908], ["O", 0.0982, 0.3274, 0.8094], ["O", 0.4874, 0.2722, 0.8975], ["Hf", 0.6519, 0.6621, 0.91], ["O", 0.9745, 0.2494, 0.9412], ["Hf", 0.9905, 0.4505, 0.9297], ["O", 0.0273, 0.7237, 0.7979], ["O", 0.3337, 0.3453, 0.7919], ["Hf", 0.372, 0.3478, 0.7289]]}, "structure_after_r2scan": {"lattice_angstrom": [[10.9, 0.0, 0.0], [0.0, 10.9, 0.0], [0.0, 0.0, 31.264]], "sites_fractional": [["Ga", 0.9866, 0.0073, 0.4343], ["Ga", 0.2052, 0.2043, 0.4276], ["Ga", 0.9978, 0.4906, 0.4272], ["Ga", 0.2196, 0.7275, 0.4353], ["Ga", 0.5006, 0.9583, 0.4443], ["Ga", 0.8041, 0.2639, 0.4413], ["Ga", 0.5434, 0.5499, 0.436], ["Ga", 0.7748, 0.7727, 0.4332], ["P", 0.1323, 0.3684, 0.3879], ["P", 0.3793, 0.1093, 0.4006], ["P", 0.1202, 0.8772, 0.3946], ["P", 0.3786, 0.6316, 0.3922], ["P", 0.6381, 0.3771, 0.4023], ["P", 0.8742, 0.1303, 0.3881], ["P", 0.6285, 0.8757, 0.3908], ["P", 0.8765, 0.6282, 0.3901], ["Ga", 0.0011, 0.2502, 0.3457], ["Ga", 0.2518, 0.998, 0.3503], ["Ga", 0.002, 0.7519, 0.3479], ["Ga", 0.2589, 0.503, 0.3483], ["Ga", 0.502, 0.2506, 0.3543], ["Ga", 0.7479, 0.0013, 0.3476], ["Ga", 0.5008, 0.7529, 0.3479], ["Ga", 0.7478, 0.4986, 0.3498], ["P", 0.125, 0.125, 0.3051], ["P", 0.375, 0.375, 0.3051], ["P", 0.125, 0.625, 0.3051], ["P", 0.375, 0.875, 0.3051], ["P", 0.625, 0.125, 0.3051], ["P", 0.875, 0.375, 0.3051], ["P", 0.625, 0.625, 0.3051], ["P", 0.875, 0.875, 0.3051], ["Ga", 0.0, 0.0, 0.2615], ["Ga", 0.25, 0.25, 0.2615], ["Ga", 0.0, 0.5, 0.2615], ["Ga", 0.25, 0.75, 0.2615], ["Ga", 0.5, 0.0, 0.2615], ["Ga", 0.75, 0.25, 0.2615], ["Ga", 0.5, 0.5, 0.2615], ["Ga", 0.75, 0.75, 0.2615], ["P", 0.125, 0.375, 0.2179], ["P", 0.375, 0.125, 0.2179], ["P", 0.125, 0.875, 0.2179], ["P", 0.375, 0.625, 0.2179], ["P", 0.625, 0.375, 0.2179], ["P", 0.875, 0.125, 0.2179], ["P", 0.625, 0.875, 0.2179], ["P", 0.875, 0.625, 0.2179], ["Ga", 0.0, 0.25, 0.1743], ["Ga", 0.25, 0.0, 0.1743], ["Ga", 0.0, 0.75, 0.1743], ["Ga", 0.25, 0.5, 0.1743], ["Ga", 0.5, 0.25, 0.1743], ["Ga", 0.75, 0.0, 0.1743], ["Ga", 0.5, 0.75, 0.1743], ["Ga", 0.75, 0.5, 0.1743], ["P", 0.125, 0.125, 0.1307], ["P", 0.375, 0.375, 0.1307], ["P", 0.125, 0.625, 0.1307], ["P", 0.375, 0.875, 0.1307], ["P", 0.625, 0.125, 0.1307], ["P", 0.875, 0.375, 0.1307], ["P", 0.625, 0.625, 0.1307], ["P", 0.875, 0.875, 0.1307], ["Ga", 0.9949, 0.9999, 0.0873], ["Ga", 0.2476, 0.2502, 0.0889], ["Ga", 0.0, 0.499, 0.088], ["Ga", 0.2499, 0.7485, 0.0842], ["Ga", 0.5038, 0.9952, 0.0871], ["Ga", 0.7527, 0.2525, 0.0861], ["Ga", 0.4948, 0.5046, 0.0857], ["Ga", 0.7449, 0.7589, 0.0865], ["P", 0.1192, 0.3673, 0.0444], ["P", 0.3708, 0.1192, 0.0488], ["P", 0.1165, 0.8761, 0.0438], ["P", 0.3696, 0.62, 0.0353], ["P", 0.6268, 0.3823, 0.0444], ["P", 0.8792, 0.1272, 0.0405], ["P", 0.6252, 0.8824, 0.0375], ["P", 0.8728, 0.6279, 0.0488], ["Ga", 0.0293, 0.2231, 0.9957], ["Ga", 0.2399, 0.0097, 0.0032], ["Ga", 0.9894, 0.7463, 0.0031], ["Ga", 0.2592, 0.4557, 0.9971], ["Ga", 0.495, 0.2494, 0.0101], ["Ga", 0.7313, 0.0399, 0.9951], ["Ga", 0.5145, 0.7372, 0.9943], ["Ga", 0.7443, 0.5202, 0.0027], ["Si", 0.5232, 0.7192, 0.602], ["Si", 0.1313, 0.0937, 0.6033], ["Hf", 0.4182, 0.7776, 0.8196], ["O", 0.287, 0.0812, 0.6037], ["O", 0.4245, 0.6196, 0.6212], ["O", 0.4586, 0.8545, 0.6044], ["O", 0.2973, 0.7701, 0.8703], ["O", 0.9214, 0.4951, 0.7991], ["O", 0.5376, 0.6908, 0.5503], ["O", 0.1679, 0.4098, 0.9474], ["O", 0.994, 0.1048, 0.8609], ["O", 0.8445, 0.1676, 0.4913], ["O", 0.1195, 0.2024, 0.6403], ["Hf", 0.393, 0.6932, 0.5099], ["Hf", 0.7386, 0.6565, 0.5247], ["Hf", 0.1294, 0.6973, 0.8455], ["Si", 0.6526, 0.9259, 0.8542], ["O", 0.8181, 0.0352, 0.6584], ["O", 0.926, 0.3708, 0.4616], ["O", 0.7079, 0.821, 0.8839], ["Si", 0.5677, 0.1332, 0.7133], ["O", 0.5921, 0.1416, 0.9785], ["Si", 0.8335, 0.529, 0.76], ["O", 0.3907, 0.0872, 0.9321], ["Si", 0.5876, 0.3683, 0.884], ["O", 0.5405, 0.0489, 0.6707], ["O", 0.4634, 0.674, 0.7669], ["O", 0.5353, 0.1986, 0.604], ["Hf", 0.2915, 0.523, 0.6446], ["O", 0.3738, 0.8204, 0.6884], ["O", 0.3477, 0.9003, 0.7756], ["O", 0.0806, 0.1441, 0.5583], ["O", 0.5887, 0.3968, 0.8338], ["O", 0.0726, 0.951, 0.8023], ["Hf", 0.0857, 0.6182, 0.5157], ["Si", 0.657, 0.3935, 0.7117], ["Si", 0.2191, 0.2785, 0.8197], ["O", 0.2081, 0.751, 0.4958], ["O", 0.6574, 0.711, 0.622], ["O", 0.9311, 0.3691, 0.5589], ["O", 0.0502, 0.0725, 0.711], ["Hf", 0.2996, 0.7124, 0.7338], ["O", 0.5942, 0.4889, 0.9121], ["O", 0.5116, 0.9565, 0.8781], ["O", 0.0747, 0.529, 0.8642], ["O", 0.1528, 0.8316, 0.7275], ["Si", 0.9522, 0.8607, 0.7884], ["O", 0.2344, 0.2751, 0.8708], ["O", 0.3025, 0.5374, 0.7101], ["O", 0.8608, 0.4409, 0.9725], ["O", 0.9298, 0.7567, 0.6491], ["Hf", 0.3719, 0.2535, 0.6024], ["Si", 0.2537, 0.4228, 0.5462], ["O", 0.4429, 0.5467, 0.4816], ["O", 0.8609, 0.9118, 0.46], ["O", 0.0875, 0.1364, 0.4621], ["O", 0.1142, 0.5931, 0.45], ["O", 0.2288, 0.4056, 0.5978], ["O", 0.8234, 0.8963, 0.8104], ["O", 0.6538, 0.0536, 0.7442], ["O", 0.7243, 0.6129, 0.7817], ["O", 0.7691, 0.0634, 0.9379], ["Si", 0.9974, 0.4279, 0.8351], ["O", 0.919, 0.3631, 0.8732], ["O", 0.7813, 0.3183, 0.6193], ["O", 0.1987, 0.13, 0.8067], ["O", 0.9049, 0.8863, 0.7386], ["O", 0.2722, 0.5704, 0.542], ["O", 0.6513, 0.6412, 0.9765], ["Si", 0.9364, 0.7289, 0.9234], ["Si", 0.008, 0.6475, 0.6234], ["O", 0.2546, 0.6836, 0.7974], ["O", 0.5332, 0.4272, 0.7404], ["O", 0.7027, 0.0653, 0.8609], ["Hf", 0.5682, 0.541, 0.7961], ["O", 0.4918, 0.7721, 0.9363], ["O", 0.1329, 0.6129, 0.6482], ["O", 0.6899, 0.7802, 0.7082], ["O", 0.8827, 0.597, 0.7187], ["O", 0.5999, 0.0298, 0.4836], ["O", 0.7385, 0.5114, 0.5641], ["O", 0.1331, 0.4061, 0.5152], ["O", 0.753, 0.8312, 0.5335], ["O", 0.5346, 0.6517, 0.8482], ["O", 0.1892, 0.2755, 0.7183], ["O", 0.6461, 0.2516, 0.6931], ["O", 0.592, 0.8753, 0.8086], ["Hf", 0.9548, 0.9385, 0.6744], ["O", 0.0206, 0.7873, 0.8863], ["Hf", 0.7647, 0.6558, 0.671], ["O", 0.3794, 0.34, 0.9779], ["O", 0.8969, 0.8239, 0.9612], ["Hf", 0.3933, 0.9575, 0.6505], ["Hf", 0.3507, 0.9052, 0.9131], ["O", 0.3727, 0.3515, 0.6592], ["Hf", 0.752, 0.0024, 0.5127], ["O", 0.1734, 0.1458, 0.973], ["Hf", 0.8599, 0.1757, 0.8965], ["Hf", 0.7074, 0.1549, 0.6231], ["Hf", 0.2087, 0.9842, 0.7507], ["Hf", 0.5776, 0.1182, 0.913], ["O", 0.696, 0.2711, 0.8983], ["O", 0.445, 0.1887, 0.7334], ["O", 0.7677, 0.3981, 0.7465], ["O", 0.0409, 0.6758, 0.5746], ["Si", 0.1171, 0.0458, 0.8429], ["O", 0.6718, 0.498, 0.6765], ["O", 0.289, 0.8829, 0.9701], ["O", 0.2112, 0.9932, 0.8769], ["O", 0.3588, 0.3193, 0.5417], ["O", 0.424, 0.8258, 0.4679], ["O", 0.2671, 0.0603, 0.6912], ["Si", 0.1512, 0.1632, 0.6889], ["Hf", 0.2906, 0.2453, 0.9297], ["Hf", 0.7105, 0.8882, 0.7568], ["O", 0.0315, 0.6371, 0.9534], ["O", 0.6693, 0.6556, 0.4633], ["Hf", 0.9976, 0.2603, 0.5156], ["O", 0.0724, 0.9732, 0.6249], ["O", 0.9006, 0.5365, 0.6246], ["Si", 0.8344, 0.4315, 0.5917], ["O", 0.9075, 0.6315, 0.5017], ["O", 0.7509, 0.0818, 0.5695], ["O", 0.8355, 0.6253, 0.9088], ["O", 0.0864, 0.3373, 0.8096], ["O", 0.4745, 0.2755, 0.8984], ["Hf", 0.6394, 0.6665, 0.9096], ["O", 0.967, 0.2517, 0.9417], ["Hf", 0.9856, 0.4547, 0.9302], ["O", 0.0067, 0.7295, 0.7999], ["O", 0.3212, 0.3486, 0.7922], ["Hf", 0.356, 0.3502, 0.7289]]}, "definitions": "The barrier for holes is the channel's valence edge less the insulator's, and that for electrons is the insulator's conduction edge less the channel's. By our own rule, the glass's valence edge passes over one filled level for every 20 anions, which in oxides usually puts it 0.2 to 0.7 eV under the highest, and with nitrogen can put it further. Its conduction edge passes over up to as many empty levels that are spread over fewer than ten atoms.", "run_times": ["r²SCAN and HSE06 on the channel's crystal in our DFT code (8 atoms): 15 s on 16 vCPUs (AMD EPYC).", "melt, quench and vibrations of the glass with PET-MAD, 6 runs (105 atoms): 1,187 to 1,259 s each on 4 vCPUs (Intel Xeon).", "r²SCAN relaxation of the glass in our DFT code, 6 runs (105 atoms): 178 to 429 s each on 16 vCPUs (AMD EPYC, Intel Xeon).", "levels of the glass in our DFT code, once with HSE06 and twice with dielectric-dependent PBE0, 6 runs (105 atoms): 356 to 573 s each on 16 vCPUs (AMD EPYC, Intel Xeon).", "melt and quench of the insulator on the channel with PET-MAD, 10 runs (220 atoms): 977 to 1,707 s each on 16 vCPUs (AMD EPYC).", "r²SCAN relaxation of the stack in our DFT code, 10 runs (220 atoms): 236 to 488 s each on 16 vCPUs (Intel Xeon)."]}